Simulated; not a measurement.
{"formula": "AcAg2O4", "space_group": "C2/c", "property": "electric field gradients and quadrupole couplings", "method": {"name": "r²SCAN", "program": "dft", "known_error": "In our tests on 74 crystals, none a known magnet or with a U, 83 quadrupole couplings lay typically 10% from the measured ones, but small ones can be far off, and in four salts with nearly degenerate d orbitals Fe's Mössbauer splittings were mostly 1.6 to 3 times too large."}, "notes": ["The gradients are for atoms at rest. Vzz is the tensor's principal value of largest size. A coupling is the size of eQVzz/h, for the isotope's tabulated quadrupole moment Q (Stone, IAEA, INDC(NDS)-0833, 2021). A site's number counts its element's sites in the structure's order.", "We haven't compared a gradient at Ac with measurement, so the known error doesn't cover it.", "The gradients are those of the magnetic state, whose order, uneven filling of the orbitals or slight distortion can give a site a gradient or an asymmetry that the structure's symmetry forbids. Where it makes a site's atoms differ, the largest is given. An NQR line leaves out the hyperfine field of that order, which would split it.", "The values leave out spin–orbit coupling.", "The remaining notes are on the crystal's structure and ground state.", "r²SCAN can choose the wrong magnetic order, or give one to a crystal that really has none."], "caution": "Some of these results are doubtful; see the notes after them.", "structure": {"cell": {"a": 8.664, "b": 10.515, "c": 6.174, "beta": 133.64}, "sites": [["Ag", "4a", 0, 0, 0], ["Ag", "4c", 0.25, 0.25, 0], ["Ac", "4e", 0, 0.3756, 0.25], ["O", "8f", 0.1563, 0.1795, 0.1974], ["O", "8f", 0.2081, 0.4239, 0.093]], "relaxed_in": "r²SCAN", "starting_structure": "a guess, made by putting other elements into another crystal's structure, and relaxing or resizing it with learned potentials"}, "values": {"sites": {"Ag1": {"Vzz_1e21_V_per_m2": 5.87, "asymmetry": 0.62}, "Ag2": {"Vzz_1e21_V_per_m2": -1.89, "asymmetry": 0.73}, "Ac": {"Vzz_1e21_V_per_m2": 3.71, "asymmetry": 0.75}, "O1": {"Vzz_1e21_V_per_m2": 10.6, "asymmetry": 0.9, "Vzz_axis": "at 15° to its shortest bond (to Ag)", "isotope": "17O", "quadrupole_coupling_size_MHz": 6.57, "highest_NQR_line_MHz": 1.76}, "O2": {"Vzz_1e21_V_per_m2": -10.5, "asymmetry": 0.99, "isotope": "17O", "quadrupole_coupling_size_MHz": 6.48, "highest_NQR_line_MHz": 1.72}}}, "ground_state": {"method": "r²SCAN", "program": "dft", "energy_above_hull_meV_per_atom": 0, "magnetic_order": "antiferromagnetic"}, "notes_on_the_results": {"notes": ["By Löwdin's projections, O1's p orbital along the axis of Vzz holds 1.48 electrons, and the two across it 1.72 each on average; O2's p orbital along the axis of Vzz holds 1.79 electrons, and the two across it 1.56 each on average. These counts move charge from anions to cations, so they compare only between sites with like neighbours, and to about 0.03 electron. In our tests such counts followed large changes of a gradient, but not always those of about 10%.", "Where the asymmetry is near 1, Vzz's sign and axis say little.", "The remaining notes are on the crystal's structure and ground state.", "Without a U, the gap in r²SCAN of a compound with moments on an open d shell can be several times too narrow."]}, "run_times": {"this_property": ["r²SCAN single point with electric field gradients (14 atoms, 192 k-points, spin-polarised): 31 s on 16 vCPUs (AMD EPYC).", "r²SCAN single point (14 atoms, 192 k-points, spin-polarised): 51 s on 16 vCPUs (AMD EPYC).", "Together these used 22 vCPU-minutes."]}}